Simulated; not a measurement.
{"formula": "RbOsTeO6", "space_group": "P312", "property": "relaxed structure and formation energy", "method": {"name": "r²SCAN", "program": "dft", "known_error": "On oxides and halides in our tests, it missed measured formation enthalpies by 0.07 eV per atom and volumes by 1% on average. Its competing phases and elements may have used any of our builds. Put on one zero, their energies agreed within 0.13 meV per atom in nine of ten, but about one magnetic run in fifty ended in another state."}, "notes": ["A learned potential took the relaxation's first steps, and DFT finished it. No distortion of lower symmetry was looked for, except any that an order of spins or orbitals brings, so the crystal may be unstable against one.", "The values with spin–orbit coupling rest on a further run, with no atom moved and the spins started along c. All the others leave it out.", "The hull is built from a list of measured and predicted phases of these elements, in the same method. Most of those were relaxed by a learned potential and then loosely by DFT, which in a few left the potential's cell as it was.", "In our tests the cohesive energies of 22 transition metals missed by 0.4 eV per atom on average, and a compound carries its elements' errors in proportion.", "The formation energy is relative to bcc Rb, hcp Os, trigonal Te and O₂ molecules.", "Our list of phases has no other structure of this formula, so none was compared.", "Its gap is called direct or indirect in the zone of the magnetic cell, which is twice as large as the crystal's primitive cell and folds its bands.", "The magnetic orders were compared without spin–orbit coupling, which is strong on Os, and can change which is lowest.", "r²SCAN can choose the wrong magnetic order, or give one to a crystal that really has none."], "caution": "Some of these results are doubtful; see the notes after them.", "structure": {"cell": {"a": 5.229, "c": 6.358}, "sites": [["Rb", "1a", 0, 0, 0], ["Os", "1d", "1/3", "2/3", 0.5], ["Te", "1f", "2/3", "1/3", 0.5], ["O", "6l", -0.0014, 0.3774, 0.669]], "relaxed_in": "r²SCAN", "before_relaxation": {"source": "a calculated one from the Alexandria database", "space_group": "P312", "cell": {"a": 5.361, "c": 6.36}, "sites": [["Rb", "1a", 0, 0, 0], ["Os", "1d", "1/3", "2/3", 0.5], ["Te", "1f", "2/3", "1/3", 0.5], ["O", "6l", 0.0091, 0.397, 0.6753]]}}, "values": {"formation_energy_eV_per_atom": -1.291, "energy_above_hull_meV_per_atom": 16, "cohesive_energy_eV_per_atom": 4.42, "band_gap_eV": 0.79, "gap_is_direct": false, "least_direct_gap_eV": 0.85, "density_g_per_cm3": 5.51, "volume_Å3_per_atom": 16.73, "magnetic_order": "antiferromagnetic", "kind_of_order_is_decided_in_this_method": true, "net_moment_μB_per_formula_unit": 0.0, "formation_energy_with_spin_orbit_eV_per_atom": -1.286, "band_gap_with_spin_orbit_eV": 0.71, "dimensions_of_bonding": 3, "is_polar": false, "nearest_neighbours_Å": {"Te–O": 1.95, "Os–O": 1.96, "Rb–O": 2.89}, "neighbours": {"Rb": "6 O at 2.89 Å", "Os": "6 O at 1.96 Å [OsO₆ octahedron, angles 79 to 96°]", "Te": "6 O at 1.95 Å [TeO₆ octahedron, angles 79 to 96°]", "O": "1 Te at 1.95 Å, 1 Os at 1.96 Å (Te–O–Os 101°) and 1 Rb at 2.89 Å"}, "lowest_mixture_of_other_formulas": [{"formula": "Rb4Te8O23", "space_group": "Pnma", "share_of_atoms": 0.486, "formation_energy_eV_per_atom": -1.289, "structure_is_from": "the Materials Project"}, {"formula": "RbOs2O6", "space_group": "Fd-3m", "share_of_atoms": 0.25, "formation_energy_eV_per_atom": -1.338, "structure_is_from": "the Materials Project"}, {"formula": "RbOs3O9", "space_group": "P6/mmm", "share_of_atoms": 0.181, "formation_energy_eV_per_atom": -1.272, "structure_is_by_analogy": true}, {"formula": "RbOsO4", "space_group": "I4_1/a", "share_of_atoms": 0.083, "formation_energy_eV_per_atom": -1.397, "structure_is_by_analogy": true}], "energy_above_that_mixture_meV_per_atom": 16}, "notes_on_the_results": {"notes": ["Through its 6 O, Os shares edges with 3 Te. Through its 6 O, Te shares edges with 3 Os. That count leaves out Rb.", "A non-collinear magnetic order, of which none was calculated, is likely to be lower.", "Without a U, the gap in r²SCAN of a compound with moments on an open d shell can be several times too narrow."]}, "run_times": {"relaxation_and_ground_state": ["The learned potential PET-MAD, first guess at the structure, which DFT may not use (9 atoms): 10 s on 4 vCPUs (Intel Xeon).", "r²SCAN single point, 11 runs: from 9 s (9 atoms, 81 k-points, spin-polarised, light settings) to 51 s (9 atoms, 288 k-points, spin-polarised) on 4 vCPUs (Intel Xeon), summing to 3.8 min.", "r²SCAN single point, 2 runs (spin-polarised): 25 s (18 atoms, 120 k-points) and 30 s (36 atoms, 48 k-points, light settings) on 16 vCPUs (Intel Xeon).", "r²SCAN relaxation, 2 runs (spin-polarised): 25 s (9 atoms, 294 k-points, 7 steps) and 31 s (18 atoms, 72 k-points, 6 steps) on 16 vCPUs (Intel Xeon).", "r²SCAN single point with band energies, 4 runs (18 atoms, spin-polarised): from 15 s (40 k-points, bands at 13 k-points) to 73 s (120 k-points, bands at 161 k-points) on 16 vCPUs (Intel Xeon), summing to 2.5 min.", "r²SCAN+SOC single point with band energies (18 atoms, 40 k-points, bands at 13 k-points): 33 s on 16 vCPUs (Intel Xeon).", "Together these used 95 vCPU-minutes."]}}